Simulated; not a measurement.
{"formula": "NiRh2Sn6", "space_group": "P2_1/c", "property": "Bader charges", "method": {"name": "r²SCAN, with Bader's analysis of the density", "program": "our DFT code", "known_error": "In our tests on over 100 crystals, our DFT code's and VASP's mean charges of an element differed by 0.01 e in the median, and by about 0.3 e at most, in perchlorates, where our DFT code's match a calculation with all the electrons."}, "notes": ["Sites are numbered by element in the order of the structure's list, and are given only where an element's atoms differ by 0.05 e or more.", "A Bader charge is not an oxidation state: in a salt it's usually smaller, and in an alloy it also counts how the atoms share the space.", "Our own script averages the atoms' charges, and gives any maximum of the density on a bond between two like atoms of a non-metal or metalloid to those atoms.", "Electrons between the atoms, as in an electride, count as an atom's unless the density has a maximum there.", "The values leave out spin–orbit coupling."], "structure": {"cell": {"a": 6.736, "b": 6.569, "c": 10.343, "beta": 126.85}, "sites": [["Ni", "2a", 0, 0, 0], ["Rh", "4e", 0.2236, 0.1667, 0.7408], ["Sn", "4e", 0.0843, 0.1619, 0.4236], ["Sn", "4e", 0.2937, 0.6622, 0.4426], ["Sn", "4e", 0.4119, 0.5333, 0.7752]], "relaxed_in": "r²SCAN", "starting_structure": "a calculated one from the Alexandria database"}, "values": {"mean_charges_e": {"Ni": -0.48, "Rh": -0.81, "Sn": 0.35}, "charges_of_unlike_sites_e": {"Sn1": 0.42, "Sn2": 0.3, "Sn3": 0.33}, "mean_basin_volumes_Å3": {"Ni": 14.2, "Rh": 20.1, "Sn": 21.5}}, "ground_state": {"method": "r²SCAN", "program": "our DFT code", "energy_above_hull_meV_per_atom": 111, "magnetic_order": "none"}, "run_times": {"this_property": ["Our DFT code, r²SCAN single point with Bader charges (18 atoms, 240 k-points): 55 s on 16 vCPUs (Intel Xeon)."]}}